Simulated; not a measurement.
{"material": "amorphous SiO₂/largely crystalline HfO₂ with an oxide layer of 75% Nb and 25% La", "family": "dipole layers between amorphous silica and largely crystalline hafnia", "design": {"dopant": "Nb", "codopant": "La", "share": 25}, "added_cations_1e14_per_cm2": {"La": 1.81, "Nb": 5.44}, "method": "Learned potentials made this structure. NEP89 quenched the two films, and PET-MAD relaxed them, and then, with every mass set to 25 u, melted the middle of the stack at 5000 K, held it at 3200 K for 4.5 ps, cooled it to 1400 K in 9 ps and then to 100 K, and relaxed it. r²SCAN at 500 eV (PAW, Γ point, dipole correction) then relaxed it for up to 12 steps, towards 0.12 eV/Å. Atoms tagged 0 stayed where the potentials put them, and those tagged 2 moved as one body. The undoped stacks' and crystalline oxides' values were calculated beforehand in the DFT code, with the same PAW files. A threshold shift is the vacuum step of a blank, which is the same stack with a layer of HfO₂, less this stack's.", "check_against_measurements": "This method missed its check: for six elements, differences between mean shifts were 0.32 V off, where 0.25 was allowed and predicting no change gives 0.44. That supports a large change's direction, and not its size. The other quantities are unchecked. No measured shift was compared for Nb.", "limits": "There is no silicon channel, gate metal or fixed charge, and the layer was put at the interface by hand. The potentials have no explicit long-range electrostatics. PET-MAD's energies favour large dipoles more than r²SCAN's do, so it probably exaggerates differences between layers. The slab's free faces can set its gap. The melt's height is fixed by an assumed volume for each oxide, which the added thickness mostly repeats.", "note": "This is one small glass. Its step scatters from glass to glass by 0.6 to 1.2 V, depending on the layer, so only the mean of many is a prediction. A state's shares are as the DFT code divides it among the atoms, and another division would give other shares.", "zero_of_the_shifts": "The blank only adds HfO₂ to HfO₂, which should shift nothing, yet its vacuum step lies 0.26 ± 0.05 V from that of the stack with no layer, for an unknown cause. So the zero of these shifts is unsure by about that much, and those from the blank were mostly more negative than the measured ones. This layer's mean shift is negative from the blank and positive from the stack with no layer, so the calculation doesn't show which way it moves a threshold.", "threshold_shift_of_all_cells_V": {"mean": -0.256, "standard_error": 0.071, "cells": 127, "mean_from_the_stack_with_no_layer": 0.009}, "r2SCAN": {"vacuum_step_hafnia_less_silica_eV": -1.991, "slab_gap_eV": 3.109, "highest_filled_state_shares": {"O": 0.95, "Si": 0.03, "Hf": 0.0, "Nb": 0.0, "La": 0.02}, "lowest_empty_state_shares": {"O": 0.31, "Si": 0.0, "Hf": 0.01, "Nb": 0.67, "La": 0.0}, "threshold_shift_V": 0.047, "largest_force_left_eV_per_angstrom": 0.088, "dopants": {"La": {"effective_coordination_number": 5.95, "oxygen_bond_angstrom": 2.444, "share_of_its_oxygens_on_Si": 0.4, "share_of_its_oxygens_on_Hf": 0.4}, "Nb": {"effective_coordination_number": 4.88, "oxygen_bond_angstrom": 1.938, "share_of_its_oxygens_on_Si": 0.27, "share_of_its_oxygens_on_Hf": 0.36}}, "Si_O_Si_bridges": 43, "oxygens_on_one_Si": 10, "O_O_bonds": 0}, "structure_from_the_learned_potentials": {"cell_angstrom": [10.5, 10.5, 30.0], "elements": "O O O O O Si Si O Si Si Si Si O O O O O O Si O O O Si O Si Si O Si Si O O O O O O Si O O O O Si O O O O Si Si Si O O O Si Si Si O O O O O O O Si O O O Si O O Si Si O O Hf Hf O Hf Hf O Hf O O O O O Hf O O O O Hf O O Hf Hf Hf Hf Hf O Hf O O Hf Hf O O O O O O O O Hf O O Hf O Hf O O O O O Hf O O Hf O O O O O Hf O O O O Hf O Hf O O O Hf O O O O Nb Nb O O O O Nb O O O O La O Nb La O O Nb O Nb O O O", "tags": "11100010101011010011110001001100010111001110101101010011110111000111000021212112221112111112212111112221211122222222222121111112212221112112122211111111111111111111111111", "positions_angstrom": [[7.238, 0.973, 9.61], [1.158, 7.888, 9.823], [8.004, 7.299, 12.271], [3.056, 2.138, 5.461], [9.836, 2.84, 7.754], [6.588, 8.017, 8.711], [7.811, 6.57, 10.892], [6.633, 6.939, 7.507], [2.713, 8.217, 9.475], [5.746, 5.693, 7.019], [4.454, 2.038, 11.158], [9.728, 3.36, 6.2], [9.092, 2.822, 10.506], [0.517, 2.384, 14.97], [7.892, 8.933, 8.556], [2.231, 10.334, 11.555], [4.562, 0.267, 6.629], [6.863, 2.815, 7.694], [8.418, 3.74, 11.708], [0.743, 1.729, 12.452], [7.535, 2.356, 12.16], [6.55, 7.24, 10.109], [1.737, 2.535, 6.295], [1.404, 1.349, 7.371], [3.181, 6.99, 6.874], [0.226, 6.552, 9.997], [0.522, 5.616, 8.703], [4.098, 9.515, 7.495], [0.415, 1.093, 13.936], [4.258, 9.109, 13.119], [2.936, 9.624, 8.647], [5.341, 8.984, 8.384], [10.031, 4.957, 6.325], [7.306, 4.331, 19.065], [1.696, 6.51, 6.473], [1.605, 1.298, 11.156], [3.65, 8.36, 10.784], [8.78, 5.709, 17.135], [3.284, 7.019, 8.509], [5.412, 4.876, 8.38], [3.731, 9.692, 11.709], [0.718, 1.389, 9.819], [4.713, 2.67, 12.657], [1.871, 3.975, 7.064], [2.879, 2.28, 10.893], [6.883, 3.196, 6.099], [0.134, 5.466, 12.998], [2.728, 0.621, 15.623], [3.531, 8.483, 6.372], [9.415, 4.361, 12.819], [0.426, 2.668, 5.339], [4.855, 9.08, 14.627], [5.512, 3.273, 8.494], [0.095, 1.511, 8.327], [9.134, 6.824, 9.952], [7.563, 4.955, 11.071], [0.536, 5.941, 11.48], [10.298, 6.65, 14.064], [6.562, 4.777, 5.97], [4.73, 0.425, 11.254], [8.917, 10.491, 10.859], [8.362, 10.306, 9.252], [9.449, 0.382, 8.229], [4.343, 6.039, 6.294], [8.344, 2.953, 5.492], [8.164, 1.5, 10.886], [5.34, 2.819, 10.051], [6.455, 9.273, 14.75], [0.892, 5.282, 7.165], [4.426, 1.811, 6.252], [4.299, 2.592, 7.675], [5.72, 2.302, 5.404], [7.323, 1.823, 24.231], [0.295, 2.817, 20.525], [2.07, 0.68, 24.65], [0.362, 8.171, 20.488], [3.823, 1.83, 24.23], [5.569, 9.452, 20.98], [9.177, 0.249, 19.21], [2.067, 5.933, 24.658], [0.32, 3.083, 22.652], [9.07, 8.373, 24.6], [8.609, 0.259, 17.041], [7.369, 9.519, 19.125], [3.822, 2.812, 20.56], [5.575, 0.68, 24.654], [0.305, 9.462, 18.984], [2.045, 9.468, 20.972], [0.289, 1.48, 18.939], [7.309, 2.907, 20.552], [9.116, 9.47, 20.962], [0.318, 5.609, 22.843], [3.818, 7.083, 24.228], [3.745, 8.165, 20.531], [9.071, 9.741, 23.121], [2.074, 0.343, 19.077], [7.309, 8.111, 20.538], [5.633, 4.26, 20.999], [9.054, 5.461, 19.176], [7.206, 1.67, 18.779], [9.068, 5.931, 24.661], [0.32, 1.826, 24.231], [5.572, 9.744, 23.125], [3.861, 1.486, 18.987], [5.57, 5.936, 24.657], [5.389, 6.953, 20.595], [8.99, 1.681, 20.669], [2.394, 4.7, 17.072], [7.323, 0.358, 22.833], [5.57, 3.122, 24.605], [9.071, 3.118, 24.613], [2.07, 9.747, 23.122], [2.067, 8.374, 24.594], [0.319, 8.335, 22.641], [7.321, 7.08, 24.23], [0.319, 0.362, 22.835], [9.07, 4.49, 23.138], [7.33, 3.081, 22.652], [5.566, 8.376, 24.6], [2.056, 1.712, 20.692], [3.821, 8.335, 22.642], [2.07, 6.941, 20.365], [2.056, 5.288, 19.101], [2.036, 4.23, 20.94], [0.258, 4.254, 19.072], [5.461, 0.262, 19.305], [1.681, 0.189, 14.456], [7.325, 8.33, 22.644], [3.819, 5.608, 22.845], [5.621, 1.712, 20.785], [3.824, 0.361, 22.838], [5.57, 4.496, 23.135], [2.072, 3.121, 24.605], [4.548, 7.656, 15.466], [3.14, 2.24, 15.294], [9.18, 6.967, 20.52], [0.318, 7.082, 24.227], [5.889, 1.848, 15.322], [5.578, 5.466, 19.242], [9.069, 0.675, 24.651], [9.038, 4.23, 20.976], [7.322, 5.607, 22.844], [2.067, 4.494, 23.134], [3.822, 3.083, 22.648], [7.439, 6.679, 15.199], [0.185, 4.791, 15.886], [3.708, 4.707, 15.012], [1.66, 3.856, 15.293], [0.016, 6.682, 16.377], [7.203, 6.882, 18.892], [0.376, 6.652, 18.317], [3.762, 6.628, 18.262], [7.836, 3.204, 16.459], [4.888, 3.108, 14.457], [3.815, 9.45, 19.041], [5.891, 0.087, 17.303], [2.136, 0.484, 17.093], [9.474, 8.18, 16.17], [8.723, 8.638, 13.814], [9.568, 0.27, 13.926], [7.221, 5.084, 16.029], [7.144, 8.454, 16.932], [1.444, 4.649, 13.591], [1.919, 7.05, 16.034], [3.595, 6.228, 16.382], [4.035, 10.22, 15.413], [7.21, 1.454, 16.836], [5.654, 5.422, 17.029], [6.31, 4.313, 14.476], [3.88, 4.279, 19.179]]}, "structure_after_r2SCAN": {"cell_angstrom": [10.5, 10.5, 30.0], "elements": "O O O O O Si Si O Si Si Si Si O O O O O O Si O O O Si O Si Si O Si Si O O O O O O Si O O O O Si O O O O Si Si Si O O O Si Si Si O O O O O O O Si O O O Si O O Si Si O O Hf Hf O Hf Hf O Hf O O O O O Hf O O O O Hf O O Hf Hf Hf Hf Hf O Hf O O Hf Hf O O O O O O O O Hf O O Hf O Hf O O O O O Hf O O Hf O O O O O Hf O O O O Hf O Hf O O O Hf O O O O Nb Nb O O O O Nb O O O O La O Nb La O O Nb O Nb O O O", "tags": "11100010101011010011110001001100010111001110101101010011110111000111000021212112221112111112212111112221211122222222222121111112212221112112122211111111111111111111111111", "positions_angstrom": [[7.247, 0.988, 9.606], [1.109, 7.921, 9.765], [8.054, 7.318, 12.203], [3.056, 2.138, 5.461], [9.836, 2.84, 7.754], [6.588, 8.017, 8.711], [7.79, 6.564, 10.852], [6.633, 6.939, 7.507], [2.679, 8.218, 9.454], [5.746, 5.693, 7.019], [4.44, 2.06, 11.105], [9.728, 3.36, 6.2], [9.088, 2.847, 10.508], [0.499, 2.537, 14.934], [7.892, 8.933, 8.556], [2.198, 10.407, 11.547], [4.562, 0.267, 6.629], [6.863, 2.815, 7.694], [8.396, 3.761, 11.704], [0.782, 1.899, 12.405], [7.528, 2.37, 12.164], [6.512, 7.249, 10.11], [1.737, 2.535, 6.295], [1.404, 1.349, 7.371], [3.181, 6.99, 6.874], [0.18, 6.584, 9.943], [0.522, 5.616, 8.703], [4.098, 9.515, 7.495], [0.411, 1.27, 13.877], [4.229, 9.174, 13.071], [2.936, 9.624, 8.647], [5.341, 8.984, 8.384], [10.031, 4.957, 6.325], [7.269, 4.556, 18.885], [1.696, 6.51, 6.473], [1.606, 1.377, 11.125], [3.575, 8.376, 10.789], [8.727, 5.964, 16.97], [3.284, 7.019, 8.509], [5.412, 4.876, 8.38], [3.685, 9.736, 11.665], [0.682, 1.407, 9.82], [4.676, 2.715, 12.592], [1.871, 3.975, 7.064], [2.882, 2.323, 10.785], [6.883, 3.196, 6.099], [0.099, 5.544, 12.939], [2.724, 0.803, 15.516], [3.531, 8.483, 6.372], [9.387, 4.424, 12.805], [0.426, 2.668, 5.339], [4.865, 9.264, 14.552], [5.512, 3.273, 8.494], [0.095, 1.511, 8.327], [9.083, 6.803, 9.866], [7.526, 4.958, 11.055], [0.492, 5.994, 11.425], [10.281, 6.77, 13.971], [6.562, 4.777, 5.97], [4.7, 0.447, 11.19], [8.9, 10.495, 10.875], [8.357, 10.311, 9.251], [9.449, 0.382, 8.229], [4.343, 6.039, 6.294], [8.344, 2.953, 5.492], [8.164, 1.522, 10.886], [5.376, 2.828, 10.045], [6.468, 9.472, 14.614], [0.892, 5.282, 7.165], [4.426, 1.811, 6.252], [4.299, 2.592, 7.675], [5.72, 2.302, 5.404], [7.278, 2.059, 24.067], [0.256, 3.047, 20.37], [2.026, 0.916, 24.486], [0.318, 8.404, 20.335], [3.778, 2.066, 24.066], [5.527, 9.684, 20.818], [9.139, 0.486, 19.071], [2.022, 6.169, 24.494], [0.275, 3.319, 22.488], [9.026, 8.609, 24.436], [8.62, 0.454, 16.902], [7.343, 9.741, 18.986], [3.789, 3.032, 20.4], [5.53, 0.916, 24.49], [0.256, 9.682, 18.832], [2.008, 9.707, 20.807], [0.254, 1.707, 18.799], [7.278, 3.142, 20.384], [9.078, 9.708, 20.813], [0.273, 5.845, 22.68], [3.773, 7.319, 24.064], [3.704, 8.389, 20.372], [9.026, 9.977, 22.957], [2.033, 0.56, 18.948], [7.261, 8.335, 20.381], [5.604, 4.494, 20.835], [9.021, 5.685, 19.0], [7.217, 1.899, 18.622], [9.023, 6.167, 24.497], [0.275, 2.062, 24.067], [5.527, 9.98, 22.961], [3.822, 1.706, 18.837], [5.525, 6.172, 24.493], [5.339, 7.18, 20.44], [8.953, 1.919, 20.534], [2.355, 4.889, 16.966], [7.278, 0.594, 22.669], [5.525, 3.358, 24.441], [9.026, 3.354, 24.449], [2.025, 9.983, 22.958], [2.022, 8.61, 24.43], [0.274, 8.571, 22.477], [7.276, 7.316, 24.066], [0.274, 0.598, 22.671], [9.025, 4.726, 22.974], [7.285, 3.317, 22.488], [5.522, 8.612, 24.436], [2.021, 1.948, 20.546], [3.776, 8.571, 22.478], [2.023, 7.184, 20.205], [2.005, 5.52, 18.957], [1.987, 4.466, 20.786], [0.213, 4.474, 18.917], [5.423, 0.482, 19.132], [1.671, 0.348, 14.368], [7.28, 8.566, 22.48], [3.774, 5.844, 22.681], [5.596, 1.944, 20.607], [3.779, 0.597, 22.674], [5.525, 4.732, 22.972], [2.027, 3.357, 24.441], [4.583, 7.868, 15.434], [3.124, 2.419, 15.205], [9.142, 7.208, 20.325], [0.274, 7.318, 24.063], [5.87, 2.055, 15.228], [5.533, 5.687, 19.085], [9.024, 0.911, 24.487], [8.991, 4.475, 20.81], [7.277, 5.843, 22.68], [2.022, 4.73, 22.97], [3.777, 3.319, 22.484], [7.386, 6.854, 15.018], [0.13, 4.954, 15.779], [3.688, 4.883, 14.918], [1.641, 4.016, 15.233], [0.009, 6.86, 16.18], [7.145, 7.107, 18.739], [0.364, 6.854, 18.128], [3.729, 6.836, 18.12], [7.837, 3.404, 16.291], [4.862, 3.281, 14.348], [3.788, 9.668, 18.881], [5.9, 0.297, 17.153], [2.119, 0.66, 16.975], [9.469, 8.37, 15.968], [8.726, 8.822, 13.619], [9.556, 0.465, 13.826], [7.184, 5.28, 15.867], [7.192, 8.657, 16.788], [1.433, 4.769, 13.519], [1.928, 7.221, 15.844], [3.591, 6.413, 16.242], [4.048, 10.43, 15.295], [7.231, 1.661, 16.688], [5.608, 5.592, 16.87], [6.289, 4.485, 14.316], [3.838, 4.5, 19.037]]}, "run_times": ["melt and quench of 2 cells with the learned potential PET-MAD, 64 runs (170 atoms): 2,543 to 5,488 s each on 4 vCPUs (AMD EPYC, Intel Xeon).", "r²SCAN relaxation, 128 runs (170 atoms): 110 to 845 s each on 16 vCPUs (AMD EPYC, Intel Xeon).", "HSE06 single point, 4 runs (170 atoms): 463 to 545 s each on 16 vCPUs (AMD EPYC)."]}